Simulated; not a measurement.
{"formula": "Rb3PO3S", "space_group": "R3c", "property": "band gap", "method": {"name": "HSE06, without phonons or spin–orbit coupling, but for the values that name the coupling", "program": "dft", "known_error": "In our tests on crystals other than halides to which it gave 4 to 6 eV, HSE06 missed 14 measured band gaps by 0.4 eV on average, nearly always too narrow, and 28 edges of absorption by as much, either way."}, "structure": {"cell": {"a": 9.686, "c": 13.664}, "sites": [["Rb", "18b", 0.0007, 0.3077, 0], ["P", "6a", 0, 0, 0.2892], ["O", "18b", 0.0094, 0.1559, 0.8225], ["S", "6a", 0, 0, 0.1338]], "relaxed_in": "r²SCAN", "starting_structure": "a calculated one, made by putting other elements into a structure from the Materials Project or the Crystallography Open Database and relaxing it with the learned potential PET-OMat"}, "values": {"band_gap_eV": 4.67, "gap_type": "direct", "valence_top_at": "Γ", "conduction_bottom_at": "Γ", "least_direct_gap_eV": 4.67, "band_gap_with_spin_orbit_eV": 4.66}, "ground_state": {"method": "r²SCAN", "program": "dft", "energy_above_hull_meV_per_atom": 22, "band_gap_eV": 3.97, "magnetic_order": "none"}, "notes_on_the_results": {"notes": ["The gap with spin–orbit coupling is HSE06's, less the 0.01 eV that the coupling takes from the gap in r²SCAN on this structure.", "The remaining notes are on the crystal's structure and ground state.", "The crystal lies 22 meV per atom above another structure of this formula, one built by analogy with a form of K₃PO₃S, in space group P2_1/m."]}, "run_times": {"this_property": ["HSE06 single point with band energies (16 atoms, 3×3×3 k-mesh, bands at 3 k-points): 19 s on 16 vCPUs (AMD EPYC).", "r²SCAN+SOC single point with band energies (16 atoms, 32 k-points, with a search for the band edges over many further k-points): 21 s on 16 vCPUs (AMD EPYC).", "Together these used 11 vCPU-minutes.", "Of these, the runs added for a study of the band edges with spin–orbit coupling (methods run: r²SCAN+SOC) used 5.6 vCPU-minutes.", "A calculation may also rest on runs that weren't added for it."]}}